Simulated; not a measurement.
{"formula": "BaNi2Rh", "space_group": "Pmmn", "property": "optical response and colour of a metal", "method": {"name": "r²SCAN", "program": "dft", "known_error": "In our tests on 21 metals, its reflectance near 633 nm missed the measured one by 4 percentage points in the median, but by 19 to 28 in copper, TiN and AuAl₂, and in an earlier test by 38 in VN."}, "notes": ["The spectrum is that of independent particles, without local fields or spin–orbit coupling. The free electrons' damping isn't calculated, but taken as 0.1 eV. The transitions between bands are smeared by 0.1 eV, and their lifetimes, which would smooth peaks and dips, are left out.", "The lowest plasmon is taken as the first energy at which ε₁ rises through zero with an ε₂ under 2, or under 5 if that zero is sharp. The strongest peak of energy loss can lie far higher. Over 8 eV ε₁ often grazes zero, so the plasmon can be many eV wide, and another zero could have counted. Its energy hasn't been tested against measurement."], "caution": "The crystal's structure or ground state is in some doubt; see the notes after the results.", "structure": {"origin_choice": 2, "cell": {"a": 4.2, "b": 6.913, "c": 5.701}, "sites": [["Ba", "2a", 0.25, 0.25, 0.0981], ["Ni", "4e", 0.25, 0.0698, 0.5761], ["Rh", "2b", 0.25, 0.75, 0.4143]], "relaxed_in": "r²SCAN", "starting_structure": "a calculated one from the Alexandria database"}, "values": {"unscreened_plasma_energy_of_free_electrons_eV": 2.66, "least_unscreened_plasma_energy_over_polarisations_eV": 0.91, "polarisation_of_plasmon_and_onset": "along a", "lowest_plasmon_eV": 8.58, "interband_onset_eV": null, "reflectance_percent": {"450 nm": 51, "550 nm": 54, "633 nm": 56, "650 nm": 57}, "permittivity_at_633_nm": {"ε1": -2.1, "ε2": 14}, "dip_in_reflectance": {"wavelength_nm": 440, "reflectance_percent": 51}, "interband_ε2": {"0.5 eV": 69, "0.75 eV": 53, "1 eV": 32, "1.25 eV": 27, "1.5 eV": 22, "2 eV": 13, "3 eV": 13, "5 eV": 4.9}, "plasmonic_quality_−ε1/ε2_at_633_nm": 0.15, "colour_CIELAB": {"L*": 79, "a*": 1, "b*": 3, "C*": 3}, "sunlight_absorbed_by_an_opaque_piece_percent": 43, "daylight_through_a_10_nm_film_percent": 27, "width_of_hyperbolic_range_eV": 0.0, "absorption_of_a_small_sphere_in_water_um2_per_um3": {"400 to 700 nm": 16, "700 to 1350 nm": 3.8}, "mean_interband_ε2_from_800_to_2500_nm": 38}, "ground_state": {"method": "r²SCAN", "program": "dft", "energy_above_hull_meV_per_atom": 58, "magnetic_order": "none", "kind_of_order_is_decided_in_this_method": false}, "notes_on_the_results": {"notes": ["A reflectance is a flat surface's at normal incidence, and the colour is that of its mirror reflection in daylight. They and ε are means over polarisations. The film is free-standing, and the sunlight is AM1.5G. The sphere is far smaller than the wavelength, and a value for a range is a mean over photon energy. The dip is the lowest clear local minimum from 390 to 750 nm, and its place is only rough.", "The crystal is so anisotropic that the film is calculated from the whole tensor of ε, and not from its mean. The film's value is the daylight that passes through flat grains which are much wider than the wavelength, averaged over all their orientations, for unpolarised light that falls face on. A single crystal 10 nm thick would pass 24 to 31%, depending on its orientation. A film whose grains are far smaller than its thickness would pass 29%, by Bruggeman's effective medium. We haven't tested either model of the grains against a measured film, and grains of a size between them can give a value outside both.", "The free electrons' plasma energy is 2.66 eV (3.4 along a, 3.0 along b and 0.9 along c). The plasmon is given for light polarised along a, where the crystal conducts best. That polarisation's ε₁ first rises through zero at 0.54 eV, but with an ε₂ of 77 that is too damped to count as a plasmon. The lowest zero that is sharp, or has little loss, is the plasmon at 8.58 eV.", "For light polarised along a, the ε₂ of the transitions between bands is already over 1 at 0.3 eV, the lowest energy that is looked at, so no onset is given. A clear window, in which it stays under 1 just above the plasmon, is looked for only where the plasmon lies under 5 eV.", "At 633 nm, by axis, ε is −12 + 14i along a, −8.0 + 18i along b and 14 + 8.7i along c. Depending on the polarisation, it reflects 69% along a, 62% along b and 38% along c, a contrast of 31 points.", "The absorption of a small sphere of it in water has no strong, clear peak between 0.5 and 5 eV, but rises to 116 μm² per μm³ by 5 eV. The sphere's plasmon needs ε₁ near −3.5 and a small ε₂.", "From 0.3 eV, the lowest energy that is looked at, to 3.43 eV, ε₁ is negative for one polarisation and positive for another. But to count as hyperbolic it has to be larger in size than ε₂ in both, and no such range is 0.05 eV wide. Within that stretch it comes nearest at 1.84 eV, where ε is −16 + 17i along a, −7.8 + 19i along b and 13 + 8.4i along c.", "The remaining notes are on the crystal's structure and ground state.", "Another structure of this formula, one from Alexandria in space group R-3m, lies 12 meV per atom below the crystal.", "The magnetic order is undecided, since the lowest states are too close to rank with confidence."]}, "run_times": {"this_property": ["r²SCAN single point with independent-particle optics (8 atoms, 360 k-points, 180-point k-mesh for the optics, 152 bands, k·p interpolation between the k-points): 2.5 min on 4 vCPUs (Intel Xeon)."]}}